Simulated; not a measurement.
{"formula": "Al2O3", "crystal": "Al2O3", "space_group": "R-3c", "property": "how much a point defect lowers the lattice thermal conductivity", "of": {"defect": "a vacancy on O's site", "site": "18e (0.3063, 0, 0.25)", "charge": 0, "unpaired_electrons": 0, "masses_amu": {"O": 16.0}, "1e20_per_cm3_as_percent_of_the_atoms": 0.085}, "series": ["Defects on O's site in Al2O3, at a charge of 0, as scatterers of heat", "A vacancy on O's site in Al2O3, at each charge, as a scatterer of heat", "A vacancy on O's site in different crystals, at a charge of 0, as a scatterer of heat"], "method": {"programs": "VASP 6.6.1 for the forces, phono3py 4.13 for three-phonon scattering and the Boltzmann equation, FourPhonon 1.3 for four-phonon scattering, and our own scripts for the sum over the three lowest branches, isotope scattering (by Tamura's formula), relaxations, force constants and T-matrix", "steps": ["The defect was relaxed in r²SCAN from only 3 starting structures, which ended within 0.01 eV of each other, and the lowest was kept, so a lower structure may have been missed. Its charge and spin were chosen to give a closed shell, and we haven't checked that this charge is the stable one at any Fermi level.", "It was relaxed in r²SCAN in supercells of 80 and 160 sites, and from r²SCAN's structure in HSE06 and in PBEsol in 80, each at that method's own lattice constants. Its distances and stretching constants are given for the large supercell in r²SCAN, and for the small one in the other two.", "In each of those, force constants were calculated for the first neighbours of the vacant site, and for any far-moved or spin-bearing atoms and their neighbours, by moves of ±0.02 Å, with symmetry used for equivalent atoms. In r²SCAN's small supercell that was done for the nearest 16 atoms, out to about the second neighbours, and every method takes the outer ones' part from there. HSE06 and PBEsol take the change from the small supercell to the large one from r²SCAN. Further out, to about 8 Å, the change in the force constants comes from the defect's strain and the pure crystal's third-order constants.", "Each phonon's rate of scattering is the T-matrix's, which holds to all orders for one defect in an endless crystal (after Mingo and others, 2010). It's averaged over the defect's orientations, multiplied by the concentration, and added to the phonon's other rates. A rate that is given for a frequency is a weighted mean over the phonons within about 12% of it, each scaled to it as the fourth power (or within about 20% and as the square, for the pure crystal's). So near a sharp resonance it can be far from the rate at that very frequency. Mass and bonds interfere, so their separate parts don't add up to the whole. A resonance here is a frequency at which one scattering channel's phase shift rises through an odd multiple of π/2, where that channel scatters as strongly as it can. It may be sharp or very broad, and is counted only if the shift goes on by at least 0.1π before it falls back. The shifts are found with the crystal's spectrum smoothed over about 0.2% of its highest frequency, so a resonance that needs a sharper feature of that spectrum, such as a flat band's edge, isn't counted. In 200 tests on coarser grids of frequencies and wavevectors, 96% gave the same result within 3%. In the others the lowest resonance moved by up to 60%, or was found on only one grid.", "The pure crystal was relaxed in each method, at 0 K and with no thermal expansion. HSE06's was relaxed in r²SCAN with the hybrid's change in the forces and stress added, as found in a supercell of 80 atoms.", "Its harmonic force constants come from moving each atom by ±0.02 Å, in r²SCAN in a supercell of 160 atoms. HSE06's and PBEsol's are those, plus the method's own difference from r²SCAN in 80 atoms. Each supercell has one k-point, away from Γ, and a cutoff of 420 eV. The dipoles' long-range part has VASP's Born charges in PBEsol, and the electronic permittivity in r²SCAN from our DFT code. It's multiplied by 1.01 in HSE06 and 0.92 in PBEsol, as fitted to their distant force constants.", "Its third- and fourth-order constants were fitted to the forces in small, randomly shaken supercells, in r²SCAN and in PBEsol. HSE06 has no fit of its own. It takes r²SCAN's, with the third order multiplied by 0.99, the ratio of the two methods' cubic forces in one shaken supercell.", "The conductivity is the lattice's alone, with three-phonon, four-phonon and natural isotope scattering, and is a mean over directions unless one is named. Relaxation times were summed over a mesh of 2,535 wavevectors, except in the three lowest branches, which our own script summed over 6,000 distinct ones that crowd towards Γ. There the three- and four-phonon rates are interpolated, with the three-phonon ones near Γ calculated on meshes two and four times as fine. For longer waves than were calculated, both are taken to fall as the square of the frequency. What the full solution of the Boltzmann equation adds to the relaxation times' result was taken from a mesh of 441 wavevectors, and the tunnelling between branches was added."], "known_error": "This method missed our pass mark against measurements at 300 K. For 11 impurities that give few free carriers, r²SCAN's added thermal resistivity is typically off by a factor of 1.6, either way, where the mark was 1.5. The worst three are off by 2.5 to 3, and the conductivity itself typically by 22%. Of 21 pairs of their samples that differ clearly, 15 are in the right order. A twelfth impurity gave no result. No oxide is in that check. The change in the force constants is cut off beyond the nearest atoms, in every method alike. Against r²SCAN's own forces for a frozen sound wave, on ten dopants, that put the bonds' part of the scattering off by about 10% in the middle of the acoustic band, and by a typical factor of 1.5 (2.7 at worst) at the lowest frequencies tested, either way. Against published calculations of 12 defects, r²SCAN's added resistivity is within 40% for nine. For three shallow dopants it's about two to four times smaller than theirs, which we haven't explained."}, "results": {"r²SCAN": {"mean_conductivity_at_300_K_W_per_m_K": {"pure": 38.8, "1e17 per cm³": 38.8, "1e18 per cm³": 38.8, "1e19 per cm³": 38.3, "1e20 per cm³": 34.8, "1e21 per cm³": 23.0}, "defects_per_cm3_that_lower_it_by": {"a tenth": 9.6e+19, "half": "over 1e21"}, "with_1e20_defects_per_cm3": {"fall_at_300_K_percent": 10, "added_thermal_resistivity_at_300_K_m_K_per_kW": 3.0, "other_conductivities_W_per_m_K": {"across c, at 300 K": {"pure": 38.9, "with_defects": 34.9}, "along c, at 300 K": {"pure": 38.7, "with_defects": 34.6}, "at 200 K": {"pure": 76.0, "with_defects": 62.7}, "at 400 K": {"pure": 26.5, "with_defects": 24.7}, "at 600 K": {"pure": 16.7, "with_defects": 16.0}, "with boundaries that limit free paths to 20 nm, at 300 K": {"pure": 13.3, "with_defects": 12.2}, "with boundaries that limit free paths to 100 nm, at 300 K": {"pure": 22.5, "with_defects": 19.9}, "with boundaries that limit free paths to 1000 nm, at 300 K": {"pure": 32.2, "with_defects": 28.4}}, "below_which_half_of_the_heat_is_carried_by_relaxation_times_at_300_K": {"frequency_THz": {"pure": 5.1}, "free_path_nm": {"pure": 53}}, "mean_scattering_rates_of_phonons_at_300_K_per_ns": {"2 THz": {"by_the_defects": 0.25, "in_the_pure_crystal": 33}, "3 THz": {"by_the_defects": 1.3, "in_the_pure_crystal": 75}, "4 THz": {"by_the_defects": 4.7, "in_the_pure_crystal": 130}, "6 THz": {"by_the_defects": 90, "in_the_pure_crystal": 260}, "8 THz": {"by_the_defects": 80, "in_the_pure_crystal": 360}, "12 THz": {"by_the_defects": 69, "in_the_pure_crystal": 350}}}, "lowest_resonance": {"frequency_THz": 5.8}, "the_neighbours_of_the_empty_site": [{"to": "2 Al", "distance_Å": 1.76}, {"to": "2 Al", "distance_Å": 1.98}], "O's_neighbours_in_the_pure_crystal": [{"to": "2 Al", "distance_Å": 1.85, "stretching_constant_eV_per_Å2": 6.7}, {"to": "2 Al", "distance_Å": 1.97, "stretching_constant_eV_per_Å2": 1.5}]}, "HSE06": {"mean_conductivity_at_300_K_W_per_m_K": {"pure": 36.7, "1e17 per cm³": 36.7, "1e18 per cm³": 36.6, "1e19 per cm³": 36.2, "1e20 per cm³": 33.0, "1e21 per cm³": 22.0}, "defects_per_cm3_that_lower_it_by": {"a tenth": 1e+20, "half": "over 1e21"}, "with_1e20_defects_per_cm3": {"fall_at_300_K_percent": 9.9, "added_thermal_resistivity_at_300_K_m_K_per_kW": 3.0, "other_conductivities_W_per_m_K": {"across c, at 300 K": {"pure": 36.7, "with_defects": 33.1}, "along c, at 300 K": {"pure": 36.6, "with_defects": 32.9}, "at 200 K": {"pure": 71.3, "with_defects": 59.2}, "at 400 K": {"pure": 25.2, "with_defects": 23.5}, "at 600 K": {"pure": 15.9, "with_defects": 15.3}, "with boundaries that limit free paths to 20 nm, at 300 K": {"pure": 12.9, "with_defects": 11.8}, "with boundaries that limit free paths to 100 nm, at 300 K": {"pure": 21.5, "with_defects": 19.1}, "with boundaries that limit free paths to 1000 nm, at 300 K": {"pure": 30.5, "with_defects": 27.1}}, "below_which_half_of_the_heat_is_carried_by_relaxation_times_at_300_K": {"frequency_THz": {"pure": 5.1}, "free_path_nm": {"pure": 51}}, "mean_scattering_rates_of_phonons_at_300_K_per_ns": {"2 THz": {"by_the_defects": 0.26, "in_the_pure_crystal": 35}, "3 THz": {"by_the_defects": 1.3, "in_the_pure_crystal": 80}, "4 THz": {"by_the_defects": 5.0, "in_the_pure_crystal": 140}, "6 THz": {"by_the_defects": 86, "in_the_pure_crystal": 280}, "8 THz": {"by_the_defects": 78, "in_the_pure_crystal": 380}, "12 THz": {"by_the_defects": 70, "in_the_pure_crystal": 380}}}, "lowest_resonance": {"frequency_THz": 5.6}, "the_neighbours_of_the_empty_site": [{"to": "2 Al", "distance_Å": 1.75}, {"to": "2 Al", "distance_Å": 1.98}], "O's_neighbours_in_the_pure_crystal": [{"to": "2 Al", "distance_Å": 1.85, "stretching_constant_eV_per_Å2": 6.4}, {"to": "2 Al", "distance_Å": 1.97, "stretching_constant_eV_per_Å2": 1.4}]}, "PBEsol": {"mean_conductivity_at_300_K_W_per_m_K": {"pure": 35.9, "1e17 per cm³": 35.9, "1e18 per cm³": 35.9, "1e19 per cm³": 35.5, "1e20 per cm³": 32.3, "1e21 per cm³": 21.3}, "defects_per_cm3_that_lower_it_by": {"a tenth": 9.8e+19, "half": "over 1e21"}, "with_1e20_defects_per_cm3": {"fall_at_300_K_percent": 10, "added_thermal_resistivity_at_300_K_m_K_per_kW": 3.2, "other_conductivities_W_per_m_K": {"across c, at 300 K": {"pure": 36.1, "with_defects": 32.5}, "along c, at 300 K": {"pure": 35.5, "with_defects": 31.7}, "at 200 K": {"pure": 69.5, "with_defects": 57.5}, "at 400 K": {"pure": 24.7, "with_defects": 22.9}, "at 600 K": {"pure": 15.6, "with_defects": 14.9}, "with boundaries that limit free paths to 20 nm, at 300 K": {"pure": 12.7, "with_defects": 11.6}, "with boundaries that limit free paths to 100 nm, at 300 K": {"pure": 21.2, "with_defects": 18.8}, "with boundaries that limit free paths to 1000 nm, at 300 K": {"pure": 29.9, "with_defects": 26.5}}, "below_which_half_of_the_heat_is_carried_by_relaxation_times_at_300_K": {"frequency_THz": {"pure": 5.0}, "free_path_nm": {"pure": 49}}, "mean_scattering_rates_of_phonons_at_300_K_per_ns": {"2 THz": {"by_the_defects": 0.3, "in_the_pure_crystal": 36}, "3 THz": {"by_the_defects": 1.6, "in_the_pure_crystal": 81}, "4 THz": {"by_the_defects": 6.0, "in_the_pure_crystal": 140}, "6 THz": {"by_the_defects": 80, "in_the_pure_crystal": 280}, "8 THz": {"by_the_defects": 76, "in_the_pure_crystal": 360}, "12 THz": {"by_the_defects": 68, "in_the_pure_crystal": 380}}}, "lowest_resonance": {"frequency_THz": 5.5}, "the_neighbours_of_the_empty_site": [{"to": "2 Al", "distance_Å": 1.76}, {"to": "2 Al", "distance_Å": 1.99}], "O's_neighbours_in_the_pure_crystal": [{"to": "2 Al", "distance_Å": 1.86, "stretching_constant_eV_per_Å2": 6.4}, {"to": "2 Al", "distance_Å": 1.97, "stretching_constant_eV_per_Å2": 1.6}]}}, "agreement": "At 300 K, 1e20 of these defects per cm³ lower the mean conductivity by 10% in r²SCAN, 9.9% in HSE06 and 10% in PBEsol. So the methods agree closely on the added resistivity, whose largest value is 1.07 times the smallest. The lowest resonance is at 5.8 THz in r²SCAN, 5.6 THz in HSE06 and 5.5 THz in PBEsol.", "structure": {"host": {"cell_in_Å": {"r²SCAN": {"a": 4.754, "c": 12.98}, "HSE06": {"a": 4.751, "c": 12.973}, "PBEsol": {"a": 4.773, "c": 13.008}}, "sites_in_r²SCAN": [["Al", "12c", 0.0, 0.0, 0.1482], ["O", "18e", 0.3063, 0.0, 0.25]], "starting_structure": "a measured one from the Crystallography Open Database"}, "nearby_atoms_in_r²SCAN_in_Å_from_the_empty_site_with_x_along_a_and_y_in_the_plane_of_a_and_b": [["Al", 0.88, 1.3, -0.79], ["Al", 0.88, -1.3, 0.79], ["Al", -1.47, 0.0, -1.33], ["Al", -1.47, 0.0, 1.33], ["O", -2.17, 1.25, 0.0], ["O", -2.17, -1.25, 0.0], ["O", -0.54, 1.36, -2.16], ["O", -0.54, -1.36, 2.16], ["O", -0.72, -1.48, -2.16], ["O", -0.72, 1.48, 2.16], ["O", 1.65, 0.1, -2.16], ["O", 1.65, -0.1, 2.16], ["O", 0.19, 2.84, 0.0], ["O", 0.19, -2.84, 0.0], ["O", 2.57, -1.26, 0.0], ["O", 2.57, 1.26, 0.0]]}, "notes": {"on all the methods": ["These values are for this defect alone, spread at random, with no clusters or precipitates. The higher concentrations may be far more than the crystal can dissolve.", "Spin–orbit coupling is left out.", "In r²SCAN, the added resistivity at 1e20 per cm³ changes by 0.29% without the finest mesh of wavevectors, by relaxation times, and by 5.1% if the second neighbours' own force constants come from the strain alone.", "One of the pure crystal's shear moduli can be found from its long waves in two ways, which elasticity requires to agree. As speeds of sound, they differ by 7% in r²SCAN, probably from errors in the supercell's most distant force constants. ", "The pure crystal's own force constants and scattering rates were calculated once beforehand, in 304 core-hours, which the runs below leave out."]}, "run_times": ["r²SCAN relaxation in VASP, 4 runs (79 to 159 atoms): 358 to 575 s each on 16 vCPUs (AMD EPYC, Intel Xeon).", "r²SCAN force constants in VASP, 2 runs (79 to 159 atoms): 1,658 to 2,660 s each on 16 vCPUs (AMD EPYC).", "the change in the force constants, and the supercell's stability, 4 runs: 2 s each on 4 vCPUs (AMD EPYC).", "the T-matrix, and the Boltzmann equation in phono3py, 3 runs: 145 to 316 s each on 16 vCPUs (AMD EPYC, Intel Xeon).", "the scattering's phase shifts, for any resonances, 3 runs: 51 to 94 s each on 16 vCPUs (AMD EPYC).", "HSE06 relaxation in VASP (79 atoms): 423 s on 16 vCPUs (Intel Xeon).", "HSE06 force constants in VASP (79 atoms): 2,010 s on 16 vCPUs (AMD EPYC).", "PBEsol relaxation in VASP (79 atoms): 65 s on 16 vCPUs (AMD EPYC).", "PBEsol force constants in VASP (79 atoms): 170 s on 16 vCPUs (Intel Xeon)."]}